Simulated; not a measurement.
{"formula": "CaLaPd10", "space_group": "Pmmm", "property": "plasma frequency and Fermi velocity", "method": {"name": "r²SCAN", "program": "The DFT code and BoltzTraP2 26.3.1", "known_error": "In our tests on 28 metals, its plasma frequencies missed the measured ones by 13% in the median and were mostly too high, most of all in the magnets Fe and FeSn, at 1.7 and 2.6 times the measured."}, "notes": ["BoltzTraP2 interpolated the bands from 2820 irreducible k-points. The sums over the Fermi surface are at 300 K, without spin–orbit coupling. The plasma frequency is Drude's, unscreened. All electrons are taken to have one mean free path λ, which isn't calculated. Correlations that make electrons heavier are left out."], "values": {"plasma_frequency_eV": 4.14, "rms_fermi_velocity_1e5_m_per_s": 3.54, "resistivity_times_mean_free_path_1e-16_ohm_m2": 11.3, "lowest_plasma_frequency_eV": 3.45, "highest_plasma_frequency_eV": 4.97, "resistivity_times_mean_free_path_along_best_axis_1e-16_ohm_m2": 7.41, "resistivity_times_mean_free_path_along_worst_axis_1e-16_ohm_m2": 16.8}, "structure": {"cell": {"a": 4.445, "b": 5.326, "c": 9.21}, "sites": [["Ca", "1a", 0, 0, 0], ["La", "1g", 0, 0.5, 0.5], ["Pd", "1d", 0.5, 0, 0.5], ["Pd", "1f", 0.5, 0.5, 0], ["Pd", "2q", 0, 0, 0.3319], ["Pd", "2r", 0, 0.5, 0.1658], ["Pd", "4v", 0.5, 0.2504, 0.2498]], "relaxed_in": "r²SCAN", "starting_structure": "a calculated one from the Alexandria database"}, "ground_state": {"method": "r²SCAN", "program": "dft", "energy_above_hull_meV_per_atom": 3, "magnetic_order": "none"}, "notes_on_the_results": {"notes": ["The plasma frequency is 4.97 eV along a, 3.86 along b and 3.45 along c, with a root mean square of 4.14. On their own k-mesh, these sums have 0.95 states per eV and atom at the Fermi level.", "The resistivity times λ is 7.41 × 10⁻¹⁶ Ω m² along a, 14.1 along b and 16.8 along c, with a harmonic mean of 11.3."]}, "run_times": {"this_property": ["r²SCAN single point with band energies, 13 runs (12 atoms, 210 k-points): from 13 s (bands at 72 k-points) to 35 s (bands at 320 k-points) on 16 vCPUs (AMD EPYC), summing to 5.6 min.", "BoltzTraP2, band interpolation and Boltzmann transport, 5 runs (12 atoms): from 3 s (8 bands, 72 irreducible k-points) to 58 s (9 bands, 2,820 irreducible k-points) on 4 vCPUs (AMD EPYC), summing to 77 s.", "Together these used 95 vCPU-minutes."]}}